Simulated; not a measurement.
{"formula": "VMoF6", "space_group": "R-3", "property": "Raman spectrum", "method": {"name": "harmonic modes at Γ, from force constants by displacements in r²SCAN+U", "program": "The DFT code, with our own scripts for the modes and their symmetries", "known_error": "In our tests on 11 magnets with a gap, ten of them with a U, half of 62 measured Raman lines were met within 1.2%, and nine in ten within 3.8%."}, "notes": ["Only a few kinds of bond are examined in naming a mode's motion, so it may also stretch others.", "Scattering by magnons is left out.", "The remaining notes are on the crystal's structure and ground state.", "The gap in r²SCAN+U may be too narrow, but a U on Mo or W can also open a gap in a crystal that is really a metal.", "r²SCAN+U can choose the wrong magnetic order, or give one to a crystal that really has none."], "values": {"lines_allowed_by_symmetry": 6, "strongest_line_cm-1": null, "strongest_line_percent_of_area": null, "strongest_line_efficiency_1e-9_per_cm_per_sr": null, "total_efficiency_1e-9_per_cm_per_sr": null, "lines": [{"frequency_cm-1": 132, "symmetry": "Eg", "kinetic_energy_and_motion": "F 100%"}, {"frequency_cm-1": 238, "symmetry": "Ag", "kinetic_energy_and_motion": "F 100%"}, {"frequency_cm-1": 254, "symmetry": "Ag", "kinetic_energy_and_motion": "F 100%"}, {"frequency_cm-1": 289, "symmetry": "Eg", "kinetic_energy_and_motion": "F 100%"}, {"frequency_cm-1": 462, "symmetry": "Eg", "kinetic_energy_and_motion": "F 100%; stretches Mo–F and V–F"}, {"frequency_cm-1": 603, "symmetry": "Ag", "kinetic_energy_and_motion": "F 100%; stretches Mo–F and V–F"}], "optical_modes_by_where_symmetry_allows_them": {"Raman": "3Ag + 3Eg", "infrared": "4Au + 4Eu"}}, "structure": {"cell": {"a": 5.121, "c": 13.947}, "sites": [["V", "3a", 0, 0, 0], ["Mo", "3b", 0, 0, 0.5], ["F", "18f", 0.0134, 0.3718, 0.748]], "relaxed_in": "r²SCAN+U (U = 1 eV on V and 2.7 eV on Mo)", "starting_structure": "a guess, made by putting other elements into another crystal's structure, and relaxing or resizing it with learned potentials"}, "ground_state": {"method": "r²SCAN+U", "program": "dft", "energy_above_hull_meV_per_atom": 0, "magnetic_order": "ferromagnetic"}, "notes_on_the_results": {"notes": ["The lines' areas aren't calculated. The DFT code gives a magnet's only in a GGA, and in PBEsol without a U this one has no gap, or almost none.", "A separate calculation of its harmonic spectrum, by frozen waves, found no imaginary mode at its own wavevectors."]}, "run_times": {"this_property": ["r²SCAN+U finite-difference Γ-point phonons with their ground state (8 atoms, 162 k-points, spin-polarised): 1.9 min on 16 vCPUs (Intel Xeon).", "PBEsol single point (8 atoms, 98 k-points, spin-polarised): 9 s on 4 vCPUs (Intel Xeon).", "Together these used 31 vCPU-minutes."]}}